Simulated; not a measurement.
{"formula": "HgNiCl5", "space_group": "C2/c", "property": "band gap", "method": {"name": "HSE06, without phonons or spin–orbit coupling, but for the values that name the coupling", "program": "dft", "known_error": "In our tests on 44 magnetic insulators of 3d metals, HSE06 missed the measured gap, mostly an edge of absorption, by 0.7 eV on average, and was usually too wide."}, "notes": ["HSE06 can hold up moments and open a false gap in a compound that is really a metal, as many with one d electron or a mixed valence are.", "That is with the moments along c, and is only an estimate, since a magnet's band edges may be other states in the two methods.", "Coordinates of k are in the reciprocal axes of the conventional cell.", "The remaining notes are on the crystal's structure and ground state.", "r²SCAN+U+rVV10 can choose the wrong magnetic order, or give one to a crystal that really has none."], "caution": "The crystal's structure or ground state is in some doubt; see the notes after the results.", "values": {"band_gap_eV": 1.3, "gap_type": "direct", "valence_top_at": "zone-boundary point k = (1, 0, 0)", "conduction_bottom_at": "zone-boundary point k = (1, 0, 0)", "least_direct_gap_eV": 1.3, "band_gap_with_spin_orbit_eV": 1.27, "sizes_of_the_largest_moments_within_atomic_spheres_μB": {"Ni": 1.07}}, "structure": {"cell": {"a": 9.118, "b": 7.851, "c": 9.496, "beta": 109.76}, "sites": [["Hg", "4e", 0, 0.0688, 0.25], ["Ni", "4c", 0.25, 0.25, 0], ["Cl", "4e", 0, 0.7495, 0.25], ["Cl", "8f", 0.1, 0.323, 0.1312], ["Cl", "8f", 0.2122, -0.0245, 0.0276]], "relaxed_in": "r²SCAN+U+rVV10 (U = 2.4 eV on Ni)", "starting_structure": "a calculated one from the Alexandria database"}, "ground_state": {"method": "r²SCAN+U+rVV10", "program": "dft", "energy_above_hull_meV_per_atom": 144, "band_gap_eV": 0.38, "band_gap_with_spin_orbit_eV": 0.35, "magnetic_order": "antiferromagnetic"}, "notes_on_the_results": {"notes": ["The gap with spin–orbit coupling is HSE06's, less the 0.03 eV that the coupling takes from the gap in r²SCAN+U+rVV10 on this structure.", "The coupling changes the ground state's gap by at most a third, and on average narrows its direct gaps by under a third of the least one, so the bands are taken not to be inverted by it.", "The remaining notes are on the crystal's structure and ground state.", "The crystal's relaxation moved far from the starting structure."]}, "run_times": {"this_property": ["HSE06 single point with band energies (14 atoms, 30 k-points, bands at 4 k-points, spin-polarised): 87 s on 16 vCPUs (Intel Xeon)."]}}